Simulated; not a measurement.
{"formula": "Mn4NiAuN2", "space_group": "P-6m2", "property": "magnetocrystalline anisotropy and orbital moments", "method": {"name": "r²SCAN with spin–orbit coupling, in the projected form, by second variation, summed by tetrahedra, without the spins' canting", "program": "dft", "known_error": "On 20 ferromagnetic metals in our tests, given their measured structures and orders, it had the measured easy direction for 16 and the anisotropy constant within a factor of two for 10, but another order can reverse its sign. r²SCAN has no unique form for spins that can tilt. On 60 random magnets with small cells, in the DFT code but with smearing, older PAW data and coarser k-meshes, the spin–orbit part in its multicollinear form, which we trust less, differed from the projected form's by a median of 21%, and had the other sign for 6."}, "notes": ["With so heavy an element, second variation can be a third off a self-consistent result.", "The anisotropy is for 0 K, and includes the dipolar energy. We haven't tested the orbital moments against measurements.", "The remaining notes are on the crystal's structure and ground state.", "r²SCAN can give a metal moments that are too large, or that the real one lacks, and can choose the wrong order.", "r²SCAN's large moments on Mn made several metals' volumes over 5% too large in our tests."], "caution": "The crystal's structure or ground state is in some doubt; see the notes after the results.", "values": {"anisotropy_constant_MJ_per_m3": 2.1, "anisotropy_energy_meV_per_magnetic_atom": 0.31, "easy_axis": "a", "hard_axis": "[120]", "direction_is_clear_of_the_k_point_error": true, "orbital_moments_μB": {"spins along a": {"Mn1": -0.009, "Mn2": 0.002, "Ni": 0.027, "Au": 0.014}, "spins along c": {"Mn1": 0.004, "Mn2": 0.005, "Ni": 0.036, "Au": 0.002}}}, "structure": {"cell": {"a": 2.907, "c": 12.966}, "sites": [["Mn", "2g", 0, 0, 0.3267], ["Mn", "2h", "1/3", "2/3", 0.1462], ["Ni", "1a", 0, 0, 0], ["Au", "1d", "1/3", "2/3", 0.5], ["N", "2i", "2/3", "1/3", 0.2397]], "relaxed_in": "r²SCAN", "starting_structure": "a calculated one from the Open Quantum Materials Database"}, "ground_state": {"method": "r²SCAN", "program": "dft", "energy_above_hull_meV_per_atom": 97, "magnetic_order": "antiferromagnetic"}, "notes_on_the_results": {"notes": ["In the calculated order, spins are opposed in 2/3 of the Mn1–Mn2 pairs at 2.88 Å and in 2/3 of the Mn1–Mn1 pairs at 2.91 Å. An element's sites are numbered as they come in the structure. The real crystal's pattern can be another.", "Spin–orbit coupling is added to the collinear state by second variation. In r²SCAN the spin moments within atomic spheres are Mn1 ±3.29, Mn2 ±3.25, Ni ±0.48, N ±0.03 μB. The magnetic atoms are taken to be those of Mn1 and Mn2.", "The easiest direction is a. Spins along c cost 0.310 meV per magnetic atom more, and along [120], the hardest, 0.326. The barrier between the first two is K = 2.10 MJ/m³, to within about 0.10 from the k-points and how they are summed. The order has less symmetry than the crystal, and this is for the domain whose spins are reversed by the shortest step along [110] and kept by that along a.", "In meV per magnetic atom, the energy along c less that along a is made of +0.264 from spin–orbit coupling in second variation with smearing, +0.010 from removing the smearing and +0.036 from the dipolar fields between the atoms (without a sample's shape). Half the change in each element's spin–orbit energy is Mn +0.058, Ni +0.005, Au +0.175, N −0.003. That splits what two elements cause together equally between them, and would add up to the first part if second order were exact.", "Orbital moments are means over a site's atoms, projected on orthogonalised (Löwdin) atomic orbitals, in second variation, and positive where parallel to the atom's spin.", "The dipolar part is summed over the spin density of the run without spin–orbit coupling. It leaves out each atom's field on itself, taking an atom to be all the points that lie nearest to it.", "In its projected form, r²SCAN sees the spin density only along the direction that is being tested, so a tilt of the spins away from that direction has no exchange field. Symmetry lets the spins cant when they lie along some of these directions. The projected form leaves out the energy of that canting, which can exceed the whole anisotropy, and reverse its sign.", "The finest k-mesh has 1,600 points. The directions' energies are summed on it by tetrahedra, which have no smearing but converge more slowly with the k-mesh. The density, the spin and orbital moments and the elements' shares have a Gaussian smearing of 0.1 eV. The PAW data and the cutoff, of 561 eV, are the defaults of the DFT code.", "The remaining notes are on the crystal's structure and ground state.", "In its magnetic order, a distortion shifts atoms by up to 0.06 Å, which is averaged out in the structure that is given."]}, "run_times": {"this_property": ["r²SCAN single point (16 atoms, 200 k-points, spin-polarised): 21 s on 8 vCPUs (Intel Xeon).", "NumPy and SciPy, dipolar sum over the spin density: 3 s on 8 vCPUs (Intel Xeon).", "r²SCAN single point with force-theorem magnetic anisotropy, continued from the converged state (16 atoms, 200 k-points, 1,600-point k-mesh for the non-self-consistent bands, spin-polarised): 5.5 min on 8 vCPUs (Intel Xeon).", "Together these used 48 vCPU-minutes."]}}